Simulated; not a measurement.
{"material": "amorphous Hf₄₇Al₃₁La₁₃Si₉ oxide", "family": "amorphous high-κ oxides", "design": {"base": "Hf", "second": "Si", "second_percent": 9, "third": "La", "third_percent": 13, "fourth": "Al", "fourth_percent": 31, "nitrogen": 0}, "nominal_atomic_percent": {"Al": 11.15, "Hf": 16.91, "La": 4.68, "O": 64.03, "Si": 3.24}, "method": "One cell of this glass, which learned potentials quenched from the melt and DFT then relaxed. One cell's values scatter about the glass's. Springs kept the hot anions from pairing. So fast a quench leaves more disorder than a real glass has, and the composition may really crystallise or unmix. VASP then calculated the cells in r²SCAN+rVV10 at one k-point, without spin. A cell counts as relaxed if no force is over 0.15 eV/Å. A learned potential proposes how the ions follow a strain or a field, and directions in which it slides are pinned. That can leave one cell's modulus a fifth too high. The moduli are Voigt's averages, an upper bound. Neighbours are counted within 1.32 times the cation's usual distance to its three nearest anions, and their means are over the cations. The mean bond length averages each kind of bond's median. The formation energy is from the elements' crystals and molecules, whose runs had their own cutoff and k-meshes, with no correction. The electrons' responses are plain r²SCAN's. The spectrum is of independent electrons on a finer mesh, with the empty bands raised by HSE06's shift. Tauc's line is fitted where α is 30,000 to 200,000 per cm, and no gap is given where it ends well below the cells' lowest transitions. The index is at 633 nm, from ε∞ in a finite field, with that spectrum's dispersion.", "check_against_measurements": {"summary": "Against measurements on dense films and bulk glasses of oxides and oxynitrides, this method's mean error, and its root-mean-square error in a change, were: density 1% low and 5% (45 cases); Young's modulus 18% low and 21% (29 cases); index 1% high and 3% (34 cases); dielectric constant κ 3% low and 37% (76 cases); Tauc gap 13% low and 23% (31 cases, and 1 with no value). Over amorphous materials of all sorts, they were 1% high and 2% for 50 bond lengths, and 1% high and 13% for 53 coordination numbers. No formation energy or thermal conductivity was compared.", "properties": {"density": {"bar": "met", "least_change_taken_as_resolved": "12%"}, "Young's modulus": {"bar": "missed, with an error in a change of 21% (23% among films), against a bar of 11% and 64% for predicting no change", "least_change_taken_as_resolved": "26%"}, "refractive index": {"bar": "missed, with an error in a change of 4.1% among films, against a bar of 3.5% and 19% for predicting no change", "least_change_taken_as_resolved": "7%"}, "dielectric constant κ": {"bar": "missed, with an error in a change of 37% (45% among films), against a bar of 15% and 90% for predicting no change", "least_change_taken_as_resolved": "57%"}, "Tauc gap": {"bar": "missed, with an error in a change of 23%, against a bar of 9% and 39% for predicting no change", "least_change_taken_as_resolved": "26%"}, "mean bond length": {"bar": "missed, with an error in a change of 2.7% among films, against a bar of 2% and 22% for predicting no change", "least_change_taken_as_resolved": "4%"}, "mean coordination number": {"bar": "missed, with an error in a change of 13% (15% among films), against a bar of 10% and 69% for predicting no change", "least_change_taken_as_resolved": "17%"}}}, "atoms_in_the_cell": {"Al": 11, "Hf": 17, "La": 5, "O": 64, "Si": 3}, "density_g_per_cm3": 6.833, "youngs_modulus_gpa": 140.487, "mean_coordination": 5.722, "mean_bond_length_angstrom": 2.074, "formation_energy_ev_per_atom": -3.551, "static_dielectric_constant": 13.636, "refractive_index": 1.933, "tauc_gap_ev": 5.652, "bulk_modulus_gpa": 115.087, "shear_modulus_gpa": 54.178, "electronic_dielectric_constant": 3.649, "hse06_gap_between_levels_at_gamma_ev": 5.383, "failures": [], "structure_from_the_learned_potential": {"cubic_cell_side_angstrom": 10.788, "positions_angstrom": {"Al": [[2.393, 3.358, 7.767], [8.691, 10.176, 9.934], [7.264, 8.966, 6.102], [7.336, 0.175, 3.738], [10.109, 9.612, 1.73], [1.043, 4.209, 5.101], [5.851, 0.583, 9.053], [0.831, 10.706, 9.928], [7.614, 5.695, 1.833], [0.669, 8.81, 4.093], [4.038, 4.74, 5.383]], "Hf": [[5.88, 3.024, 3.496], [3.288, 1.264, 0.805], [10.148, 3.588, 7.897], [1.667, 0.477, 6.775], [4.564, 1.148, 6.14], [0.386, 3.0, 0.419], [2.367, 8.49, 1.083], [3.205, 8.151, 6.059], [10.724, 6.285, 1.96], [4.568, 7.017, 3.247], [3.512, 9.156, 8.904], [4.555, 10.361, 3.144], [1.385, 1.093, 3.455], [8.298, 6.397, 9.647], [2.763, 4.506, 2.114], [8.503, 7.412, 4.152], [1.317, 6.442, 9.314]], "La": [[6.438, 8.789, 0.541], [7.864, 2.326, 0.583], [6.726, 3.769, 7.361], [9.132, 3.231, 4.054], [10.277, 8.462, 7.202]], "O": [[1.198, 4.981, 3.465], [10.377, 4.462, 6.04], [4.374, 8.602, 1.861], [3.208, 10.152, 10.698], [7.38, 1.762, 2.862], [7.123, 3.676, 4.924], [4.665, 1.578, 10.03], [9.473, 8.041, 2.291], [6.608, 6.483, 8.431], [8.074, 10.227, 7.012], [3.772, 3.505, 0.515], [2.92, 7.635, 10.091], [0.666, 2.531, 4.564], [5.382, 9.695, 9.22], [0.705, 9.764, 0.636], [1.354, 7.898, 2.782], [2.476, 4.254, 6.143], [2.681, 10.636, 2.291], [8.248, 7.494, 6.175], [1.559, 9.244, 5.547], [1.965, 2.438, 2.041], [1.135, 4.802, 0.858], [0.761, 7.211, 0.384], [3.166, 1.746, 7.42], [0.053, 10.311, 3.268], [5.742, 0.445, 4.639], [0.88, 2.254, 7.495], [3.695, 10.01, 6.91], [5.316, 5.474, 6.437], [3.303, 6.369, 1.794], [4.135, 8.778, 4.323], [8.835, 10.431, 0.909], [3.487, 6.467, 4.95], [3.902, 3.87, 8.661], [9.976, 2.501, 1.852], [4.345, 4.617, 3.507], [8.842, 2.154, 7.122], [10.491, 0.091, 6.355], [9.001, 5.643, 3.184], [5.751, 8.147, 6.308], [4.608, 1.601, 2.377], [8.557, 4.727, 8.42], [5.95, 1.406, 7.529], [6.368, 10.2, 2.36], [7.36, 0.545, 9.865], [2.757, 0.769, 4.88], [6.865, 4.113, 2.076], [7.669, 9.284, 4.393], [4.1, 7.368, 7.836], [6.25, 3.579, 9.872], [9.185, 5.575, 0.676], [8.228, 8.481, 9.708], [9.784, 2.837, 9.873], [8.551, 0.931, 4.863], [1.202, 4.473, 8.726], [1.668, 7.539, 7.626], [10.12, 10.507, 9.092], [6.601, 6.822, 3.089], [10.348, 7.733, 4.835], [1.744, 10.189, 8.499], [4.719, 3.0, 5.4], [10.212, 6.794, 8.886], [6.922, 6.57, 0.429], [1.513, 1.485, 10.458]], "Si": [[4.678, 3.287, 9.937], [8.971, 0.688, 6.405], [5.555, 6.854, 7.305]]}}, "structure_relaxed_by_dft": {"cubic_cell_side_angstrom": 10.765, "positions_angstrom": {"Al": [[2.387, 3.345, 7.746], [8.657, 10.149, 9.914], [7.235, 8.947, 6.093], [7.327, 0.165, 3.719], [10.084, 9.59, 1.726], [1.038, 4.21, 5.085], [5.833, 0.574, 9.02], [0.805, 10.71, 9.895], [7.606, 5.68, 1.841], [0.66, 8.796, 4.101], [4.027, 4.727, 5.371]], "Hf": [[5.863, 3.009, 3.486], [3.284, 1.262, 0.782], [10.134, 3.578, 7.884], [1.666, 0.466, 6.746], [4.548, 1.136, 6.118], [0.401, 3.016, 0.417], [2.36, 8.484, 1.092], [3.204, 8.132, 6.047], [10.717, 6.271, 1.979], [4.555, 7.0, 3.247], [3.476, 9.125, 8.881], [4.53, 10.339, 3.138], [1.379, 1.09, 3.424], [8.283, 6.366, 9.632], [2.774, 4.499, 2.095], [8.489, 7.383, 4.16], [1.319, 6.422, 9.333]], "La": [[6.395, 8.762, 0.528], [7.856, 2.323, 0.581], [6.711, 3.757, 7.336], [9.116, 3.214, 4.044], [10.253, 8.444, 7.209]], "O": [[1.187, 4.972, 3.441], [10.347, 4.456, 6.022], [4.359, 8.592, 1.867], [3.219, 10.135, 10.673], [7.366, 1.758, 2.855], [7.109, 3.67, 4.914], [4.662, 1.579, 9.992], [9.462, 8.022, 2.308], [6.591, 6.466, 8.421], [8.042, 10.208, 7.006], [3.77, 3.511, 0.501], [2.921, 7.609, 10.091], [0.687, 2.525, 4.556], [5.359, 9.665, 9.175], [0.698, 9.763, 0.624], [1.358, 7.893, 2.791], [2.468, 4.242, 6.127], [2.662, 10.616, 2.267], [8.222, 7.478, 6.18], [1.558, 9.234, 5.545], [1.972, 2.45, 2.027], [1.165, 4.825, 0.826], [0.743, 7.223, 0.396], [3.155, 1.738, 7.403], [0.048, 10.286, 3.264], [5.739, 0.444, 4.623], [0.872, 2.247, 7.465], [3.689, 9.999, 6.891], [5.308, 5.457, 6.412], [3.285, 6.373, 1.794], [4.121, 8.753, 4.316], [8.8, 10.399, 0.911], [3.466, 6.445, 4.944], [3.908, 3.866, 8.619], [9.983, 2.485, 1.855], [4.34, 4.62, 3.49], [8.823, 2.156, 7.103], [10.467, 0.088, 6.344], [8.988, 5.622, 3.18], [5.722, 8.125, 6.29], [4.592, 1.604, 2.368], [8.533, 4.701, 8.416], [5.937, 1.406, 7.503], [6.349, 10.178, 2.348], [7.329, 0.54, 9.854], [2.775, 0.755, 4.837], [6.849, 4.099, 2.072], [7.659, 9.259, 4.384], [4.085, 7.342, 7.824], [6.253, 3.578, 9.859], [9.172, 5.543, 0.681], [8.216, 8.453, 9.675], [9.769, 2.823, 9.854], [8.536, 0.924, 4.846], [1.206, 4.445, 8.723], [1.678, 7.544, 7.657], [10.074, 10.509, 9.063], [6.589, 6.803, 3.089], [10.339, 7.698, 4.847], [1.726, 10.177, 8.485], [4.699, 2.992, 5.369], [10.196, 6.754, 8.878], [6.914, 6.556, 0.441], [1.513, 1.495, 10.427]], "Si": [[4.678, 3.288, 9.905], [8.946, 0.685, 6.393], [5.54, 6.83, 7.294]]}}, "run_times": ["melt and quench on the learned potential PET-MAD-S 1.6 (with VASP's single points, to correct its pressure), 6 runs (100 to 103 atoms): 5,122 to 7,301 s each on 4 vCPUs (AMD EPYC, Intel Xeon).", "r²SCAN+rVV10 relaxation in VASP, 6 runs (100 to 103 atoms): 490 to 1,440 s each on 16 vCPUs (AMD EPYC).", "r²SCAN response to a field in VASP, 4 runs (100 to 103 atoms): 1,271 to 3,599 s each on 16 vCPUs (AMD EPYC, Intel Xeon).", "r²SCAN+rVV10 force constants in VASP, 4 runs (100 to 103 atoms): 612 to 1,313 s each on 16 vCPUs (AMD EPYC, Intel Xeon).", "r²SCAN+rVV10 elastic constants in VASP, 6 runs (100 to 103 atoms): 1,021 to 4,231 s each on 16 vCPUs (AMD EPYC, Intel Xeon).", "HSE06 levels in VASP, 4 runs (100 to 103 atoms): 265 to 402 s each on 16 vCPUs (AMD EPYC).", "r²SCAN optical spectrum in VASP, 4 runs (100 to 103 atoms): 524 to 1,551 s each on 16 vCPUs (AMD EPYC, Intel Xeon)."]}